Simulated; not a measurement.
{"formula": "Ti2VNiIr2Al2", "space_group": "P-4m2", "property": "orbital make-up of the electronic states", "method": {"name": "r²SCAN, with Löwdin's projections of the states", "program": "our DFT code", "known_error": "In our tests on 61 crystals, our DFT code and VASP agreed within 0.05 eV on a centre and 1 point on a share nine times in ten, but another choice of orbitals often changes a share by 10 to 60% of itself, and typically moves a centre by 0.1 eV, or by 0.3 for an early metal's d and 0.7 for a metal's p."}, "notes": ["Our DFT code projects the states on free atoms' orbitals, made orthogonal by Löwdin's method, and our own script averages over energy, so counts and shares are approximate.", "A shell's centre is the mean energy of the middle 80% of its filled states, over all its element's atoms, and its marks are the means around their 10% and 90% points. Its count includes its share of the bonds, so a formally empty shell has one too.", "The shares of the highest filled and the lowest empty state are means over any states that are degenerate with them. Those within 0.3 eV can differ, since a flatter band nearby can outweigh that state.", "The rest of the states lies in shells that aren't named, such as most elements' outer s, or in no orbital, as between the atoms. Most metals' empty p shells aren't projected on, so their neighbours' counts and shares take in part of that weight.", "These states are calculated without spin–orbit coupling, which would split Ir 5d, and could mix or swap the make-up of the band edges.", "The remaining notes are on the crystal's structure and ground state.", "The ground state's two gaps alone don't show whether spin–orbit coupling has inverted the bands.", "r²SCAN can choose the wrong magnetic order, or give one to a crystal that really has none."], "caution": "The crystal's structure or ground state is in some doubt; see the notes after the results.", "structure": {"cell": {"a": 4.289, "c": 6.096}, "sites": [["Ti", "2g", 0, 0.5, 0.2535], ["V", "1a", 0, 0, 0], ["Ni", "1c", 0.5, 0.5, 0.5], ["Ir", "1b", 0.5, 0.5, 0], ["Ir", "1d", 0, 0, 0.5], ["Al", "2g", 0, 0.5, 0.7406]], "relaxed_in": "r²SCAN", "starting_structure": "a calculated one from the Open Quantum Materials Database"}, "values": {"filled_shells": {"Ti 3d": {"electrons_per_atom": 2.9, "centre_eV": -2.63, "lower_mark_eV": -5.3, "upper_mark_eV": -0.7}, "V 3d": {"electrons_per_atom": 3.9, "centre_eV": -1.86, "lower_mark_eV": -4.5, "upper_mark_eV": -0.9}, "Ni 3d": {"electrons_per_atom": 8.8, "centre_eV": -2.52, "lower_mark_eV": -4.1, "upper_mark_eV": -1.2}, "Ir 5d": {"electrons_per_atom": 8.0, "centre_eV": -3.62, "lower_mark_eV": -5.2, "upper_mark_eV": -1.9}, "Al 3p": {"electrons_per_atom": 2.6, "centre_eV": -3.74, "lower_mark_eV": -6.4, "upper_mark_eV": -1.0}}, "shares_within_0.3_eV_of_the_valence_band_top_percent": {"Ti 3d": 32, "Ni 3d": 18, "Al 3p": 15, "Ir 5d": 15, "V 3d": 11, "the rest": 9}, "shares_within_0.3_eV_of_the_conduction_band_bottom_percent": {"Ni 3d": 31, "Ti 3d": 29, "V 3d": 13, "Ir 5d": 13, "Al 3p": 8, "the rest": 6}, "shares_of_the_highest_filled_state_percent": {"Ti 3d": 34, "V 3d": 20, "Ni 3d": 14, "Al 3p": 10, "Ir 5d": 9, "the rest": 12}, "shares_of_the_lowest_empty_state_percent": {"Ni 3d": 36, "Ti 3d": 34, "V 3d": 11, "Ir 5d": 8, "Al 3p": 7, "the rest": 4}}, "ground_state": {"method": "r²SCAN", "program": "our DFT code", "energy_above_hull_meV_per_atom": 0, "magnetic_order": "antiferromagnetic"}, "notes_on_the_results": {"notes": ["Energies are from the valence-band top, and states are counted down to −12 eV, or −17 for Ti 3d, V 3d and Al 3p. A shell may have gaps between its marks, so its centre is a mean and needn't be a level. Weight in a distant band can pull a mark far out, and the centre too.", "The remaining notes are on the crystal's structure and ground state.", "In its magnetic order, a distortion shifts atoms by up to 0.01 Å, which is averaged out in the structure that is given.", "Calculated moments can open a gap as narrow as this crystal's in one that is really a metal, as r²SCAN's do in TaSe₂, though a real gap may also be wider."]}, "run_times": {"this_property": ["Our DFT code, r²SCAN single point with density of states (16 atoms, 112 k-points, 832-point k-mesh for the density of states, spin-polarised): 69 s on 16 vCPUs (AMD EPYC)."]}}